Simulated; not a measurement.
{"material": "amorphous In₉₅Ga₅ oxide", "nominal_atomic_percent": {"Ga": 2.0, "In": 38.0, "O": 60.0}, "how_its_cells_were_made": "The learned potential PET-MAD-S 1.6 cooled 6 melts of about 100 atoms (starting temperature 3300 to 3600 K) at 72 to 240 K/ps, with its pressure corrected to DFT's, to 45% of their starting temperature, and then to 300 K in a few ps. VASP, in r²SCAN+rVV10 without spin, then relaxed each glass's atoms and volume at 0 K. Springs kept the hot anions from pairing. So fast a quench leaves more disorder than a real glass has, and the composition may really crystallise or unmix.", "cell": "Number 4 of 6. One cell's values scatter about the glass's.", "atoms_in_the_cell": {"Ga": 2, "In": 38, "O": 60}, "structure": {"method": "A learned potential's quench, last relaxed in r²SCAN+rVV10 by our DFT code.", "cubic_cell_side_angstrom": 11.033, "positions_angstrom": {"Ga": [[2.92, 5.16, 3.14], [4.69, 0.75, 4.95]], "In": [[8.89, 7.24, 5.39], [3.91, 4.73, 0.25], [8.04, 10.33, 10.23], [0.86, 10.59, 5.58], [6.93, 6.24, 0.23], [2.75, 10.9, 8.03], [6.83, 4.12, 7.81], [0.3, 8.78, 10.69], [2.43, 10.84, 0.62], [10.19, 1.98, 7.63], [2.12, 2.38, 5.39], [0.8, 3.05, 2.4], [8.85, 6.9, 8.81], [8.77, 8.51, 1.62], [9.09, 2.51, 4.84], [5.47, 10.24, 1.45], [7.1, 1.18, 7.23], [9.33, 3.85, 10.17], [3.86, 8.08, 9.62], [7.34, 10.58, 3.98], [9.55, 5.48, 2.22], [9.12, 9.83, 7.4], [2.02, 2.97, 8.71], [3.43, 7.78, 1.69], [10.76, 0.9, 10.5], [3.55, 5.5, 7.43], [10.5, 0.13, 2.62], [8.08, 2.64, 1.82], [0.42, 5.18, 5.63], [0.59, 7.98, 3.07], [5.95, 4.18, 4.73], [2.98, 8.18, 5.28], [0.96, 5.77, 10.76], [5.89, 8.78, 7.22], [4.69, 2.38, 2.36], [6.14, 7.22, 3.85], [5.11, 1.63, 10.13], [0.65, 7.78, 7.57]], "O": [[4.89, 6.6, 0.16], [0.04, 4.37, 0.98], [2.47, 5.98, 1.2], [10.43, 6.39, 4.01], [10.61, 3.31, 6.02], [7.93, 8.11, 10.58], [2.95, 3.56, 1.97], [7.88, 7.93, 7.24], [8.53, 3.02, 8.39], [7.38, 5.81, 4.83], [4.96, 8.04, 5.52], [10.22, 8.54, 8.89], [6.54, 3.06, 3.02], [1.76, 9.42, 4.15], [7.21, 10.3, 8.22], [9.02, 0.75, 6.25], [10.31, 5.6, 9.59], [9.71, 3.51, 3.08], [2.43, 6.95, 3.55], [7.41, 5.46, 9.31], [1.73, 7.51, 9.62], [9.87, 10.17, 0.47], [0.81, 1.16, 1.34], [8.71, 1.04, 3.33], [5.02, 8.53, 2.67], [3.17, 1.43, 9.37], [10.47, 9.07, 6.07], [4.06, 0.89, 1.02], [4.18, 2.53, 4.51], [7.45, 10.02, 1.94], [8.2, 4.58, 0.8], [10.01, 9.29, 3.18], [4.76, 7.0, 8.19], [5.4, 0.38, 3.27], [9.55, 0.27, 8.92], [3.95, 9.3, 0.24], [5.78, 2.33, 8.31], [10.19, 6.36, 6.87], [5.23, 4.67, 6.64], [2.25, 3.85, 6.88], [3.14, 0.47, 5.86], [1.05, 1.09, 7.15], [1.99, 6.54, 6.39], [1.6, 4.17, 4.12], [7.31, 2.95, 5.88], [5.35, 3.3, 0.36], [2.71, 4.77, 9.54], [6.14, 11.02, 5.79], [0.62, 1.27, 4.14], [7.72, 6.79, 2.16], [4.45, 9.77, 8.46], [2.01, 9.25, 6.97], [7.61, 8.64, 4.55], [0.14, 2.7, 9.44], [1.58, 9.04, 1.4], [9.1, 1.98, 0.21], [1.31, 10.55, 9.92], [10.58, 7.23, 1.17], [4.73, 5.42, 3.46], [6.44, 0.33, 10.93]]}}, "density": {"method": "The volume that VASP's r²SCAN+rVV10 gave after the learned potential's quench.", "known_error": "It was 4% from the measured density (root mean square) in 45 oxide glasses and dense films.", "g_per_cm3": 6.75}, "thermal_conductivity": {"method": "Calculated by the harmonic theory of Allen and Feldman, in r²SCAN+rVV10 without spin, by our plane-wave PAW DFT code. That relaxed the cell's atoms again at its volume, to 0.003 eV/Å, and found its force constants by perturbation theory, at 500 eV and Γ. They were interpolated to 4×4×4 wavevectors, with the long-ranged forces of the Born charges. A mode's diffusivity sums its couplings to the others by the heat flux, and we gave that sum's delta function a Gaussian's standard deviation of 0.98 meV, which is four spacings of the lower half of the modes. The modes have Bose–Einstein statistics, and the structure is frozen at every temperature. Anharmonicity, the long free paths of sound waves, any electrons' heat and a film's interfaces are left out.", "known_error": "It usually reads low, and it failed its check on films. For about 55 bulk oxide glasses at room temperature, it gave a median 0.8 of the measured value, and 0.65 to 1.1 for eight in ten. About a quarter of those were measured as diffusivities, which we multiplied by our own heat capacities. For 19 oxide and nitride films the median was 0.8 too, but that range was 0.5 to 1.6, and it predicted the changes between one laboratory's films no better than assuming none. In–Zn and In–Ga–Zn oxides read 0.45 to 0.75, and no oxide of Hf or Zr could be checked. Other temperatures are nearly unchecked, and the cold values can be much lower still, as Si₃N₄'s was at 100 K.", "at_300_k_w_per_m_k": 0.801, "along_x_y_and_z_at_300_k_w_per_m_k": [0.779, 0.819, 0.805], "by_temperature_w_per_m_k": {"100 K": 0.454, "150 K": 0.595, "200 K": 0.692, "250 K": 0.757, "300 K": 0.801, "400 K": 0.854, "500 K": 0.882, "600 K": 0.898}}, "dielectric_response": {"method": "Perturbation theory in r²SCAN+rVV10 by our DFT code, on a shifted 2×2×2 mesh, with the ions' part from the harmonic modes at Γ. One soft mode can dominate that part in a cell.", "known_error": "These weren't themselves checked against measurements. In 356 oxide cells both constants were a median 2% above those of a method in VASP, whose static constant erred by about 25% against measured oxides. That one was 1.6 to 1.8 times too high for five of nine films with much La or Zr, and only 0.4 to 0.6 of the four highest measured constants, those of Nb₂O₅, SrTa₂O₆, LaLuO₃ and a bismuth borate.", "electronic_dielectric_constant": 4.49, "static_dielectric_constant": 15.5, "mean_born_charges_e": {"Ga": 2.88, "In": 3.25, "O": -2.16}}, "notes_on_the_results": {"remarks": ["3 of the 6 melts showed Bragg peaks at first, and ended amorphous only when cooled again, faster."]}, "run_times": ["r²SCAN+rVV10 relaxation, perturbation theory with a field and Allen–Feldman sums in our DFT code (100 atoms): 766 s on 16 vCPUs (AMD EPYC)."]}